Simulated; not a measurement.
{"material": "amorphous SiO₂/largely crystalline HfO₂ with an oxide layer of 75% Sr and 25% Ba", "family": "dipole layers between amorphous silica and largely crystalline hafnia", "design": {"dopant": "Ba", "codopant": "Sr", "share": 75}, "added_cations_1e14_per_cm2": {"Ba": 1.81, "Sr": 5.44}, "method": "Learned potentials made this structure. NEP89 quenched the two films, and PET-MAD relaxed them, and then, with every mass set to 25 u, melted the middle of the stack at 5000 K, held it at 3200 K for 4.5 ps, cooled it to 1400 K in 9 ps and then to 100 K, and relaxed it. r²SCAN at 500 eV (PAW, Γ point, dipole correction) then relaxed it for up to 12 steps, towards 0.12 eV/Å. Atoms tagged 0 stayed where the potentials put them, and those tagged 2 moved as one body. The undoped stacks' and crystalline oxides' values were calculated beforehand in the DFT code, with the same PAW files. A threshold shift is the vacuum step of a blank, which is the same stack with a layer of HfO₂, less this stack's.", "check_against_measurements": "This method missed its check: for six elements, differences between mean shifts were 0.32 V off, where 0.25 was allowed and predicting no change gives 0.44. That supports a large change's direction, and not its size. The other quantities are unchecked. No measured shift was compared for Ba. Measured with Sr alone, in other stacks: the most negative of five caps of unknown dose (Kirsch et al., Applied Physics Letters, 2008), whose shifts were 0.25 to 0.6 V in size (Sivasubramani et al., VLSI Symposium 2007).", "limits": "There is no silicon channel, gate metal or fixed charge, and the layer was put at the interface by hand. The potentials have no explicit long-range electrostatics. PET-MAD's energies favour large dipoles more than r²SCAN's do, so it probably exaggerates differences between layers. The slab's free faces can set its gap. The melt's height is fixed by an assumed volume for each oxide, which the added thickness mostly repeats.", "note": "This is one small glass. Its step scatters from glass to glass by 0.6 to 1.2 V, depending on the layer, so only the mean of many is a prediction. A state's shares are as the DFT code divides it among the atoms, and another division would give other shares.", "zero_of_the_shifts": "The blank only adds HfO₂ to HfO₂, which should shift nothing, yet its vacuum step lies 0.26 ± 0.05 V from that of the stack with no layer, for an unknown cause. So the zero of these shifts is unsure by about that much, and those from the blank were mostly more negative than the measured ones.", "threshold_shift_of_all_cells_V": {"mean": -1.08, "standard_error": 0.088, "cells": 127, "mean_from_the_stack_with_no_layer": -0.823}, "r2SCAN": {"vacuum_step_hafnia_less_silica_eV": -0.023, "slab_gap_eV": 3.63, "highest_filled_state_shares": {"Si": 0.0, "O": 0.92, "Hf": 0.0, "Sr": 0.03, "Ba": 0.05}, "lowest_empty_state_shares": {"Si": 0.11, "O": 0.63, "Hf": 0.04, "Sr": 0.18, "Ba": 0.05}, "threshold_shift_V": -1.503, "largest_force_left_eV_per_angstrom": 0.502, "dopants": {"Ba": {"effective_coordination_number": 4.86, "oxygen_bond_angstrom": 2.699, "share_of_its_oxygens_on_Si": 0.62, "share_of_its_oxygens_on_Hf": 0.25}, "Sr": {"effective_coordination_number": 5.16, "oxygen_bond_angstrom": 2.531, "share_of_its_oxygens_on_Si": 0.56, "share_of_its_oxygens_on_Hf": 0.44}}, "Si_O_Si_bridges": 43, "oxygens_on_one_Si": 10, "O_O_bonds": 0}, "structure_from_the_learned_potentials": {"cell_angstrom": [10.5, 10.5, 30.0], "elements": "Si Si O O Si O Si O Si Si O O O O O O Si O O Si O O Si O O O O O Si O O O O Si O O Si Si O O Si O Si Si O O Si Si O O O O O O Si O O O O O O O Si O O Si O Si Si O O Si O O O Hf Hf O Hf Hf O Hf Hf O O O O O O Hf O O O O O O O O O Hf Hf O O O Hf Hf O O O Hf O O O O Hf O Hf O O Hf Hf O Hf Hf Hf Hf O O O O O Hf O Hf O O O O O Hf O O O Hf Sr O O O O Ba Sr O Sr O Ba O Sr Sr O Sr", "tags": "1010111100011110001000011011000000011001111000111010100111000110000100011122122211121221221112212221211211121222212111221211212111222211212111221111111111111111", "positions_angstrom": [[10.117, 4.901, 11.316], [3.743, 7.962, 6.532], [1.86, 1.519, 15.929], [6.683, 7.696, 8.426], [10.253, 9.134, 14.236], [1.255, 7.849, 9.886], [5.687, 8.424, 11.527], [2.732, 5.652, 9.641], [7.82, 4.75, 7.584], [2.595, 2.684, 7.861], [5.491, 1.182, 6.698], [8.796, 4.117, 11.99], [8.658, 8.825, 14.458], [4.131, 8.532, 11.909], [6.102, 9.657, 10.516], [7.615, 5.301, 9.103], [2.109, 6.927, 8.841], [10.08, 1.79, 8.697], [6.118, 6.972, 10.803], [6.416, 6.373, 9.311], [4.412, 10.348, 8.66], [3.906, 3.559, 8.18], [4.159, 0.345, 7.124], [0.491, 7.798, 13.845], [6.641, 8.68, 12.812], [9.396, 4.462, 7.421], [3.91, 2.69, 12.994], [4.547, 1.268, 10.982], [6.806, 7.455, 6.815], [1.114, 6.364, 7.709], [6.284, 1.548, 9.194], [2.072, 2.208, 9.297], [2.573, 7.153, 5.679], [4.028, 4.717, 9.301], [5.128, 5.672, 8.648], [0.188, 3.79, 10.26], [10.101, 7.919, 9.958], [6.64, 1.864, 7.629], [7.368, 5.939, 6.559], [4.442, 4.003, 10.696], [9.817, 0.217, 11.618], [0.222, 9.93, 15.586], [1.838, 10.412, 15.833], [9.496, 8.738, 6.887], [3.752, 9.564, 6.231], [1.523, 3.654, 7.188], [4.845, 2.766, 11.703], [0.566, 2.274, 9.858], [6.45, 2.896, 11.929], [0.493, 5.216, 5.492], [6.299, 9.182, 15.472], [6.892, 3.44, 7.352], [8.604, 1.305, 11.672], [9.544, 8.254, 8.448], [1.056, 6.641, 6.117], [9.718, 6.429, 10.625], [9.669, 9.269, 10.83], [0.58, 1.119, 11.031], [3.296, 7.754, 8.096], [2.926, 1.389, 6.97], [8.011, 1.134, 7.231], [10.379, 10.33, 13.092], [7.99, 2.685, 12.452], [10.473, 7.84, 5.934], [5.292, 7.533, 6.199], [9.605, 1.288, 7.203], [10.063, 10.273, 6.822], [5.361, 0.405, 9.85], [0.107, 3.94, 6.484], [7.954, 8.522, 6.344], [10.096, 2.412, 6.095], [7.043, 8.302, 14.358], [3.353, 2.145, 20.101], [0.433, 7.441, 18.851], [1.923, 4.015, 22.692], [8.642, 0.514, 24.073], [7.08, 2.212, 19.049], [4.641, 7.52, 22.498], [3.396, 0.516, 24.083], [6.056, 2.266, 22.973], [8.169, 7.623, 18.869], [1.633, 9.092, 19.027], [9.04, 4.176, 17.176], [9.893, 4.019, 22.487], [0.468, 2.315, 20.793], [9.892, 0.517, 22.491], [4.692, 2.27, 24.449], [8.212, 0.376, 18.693], [4.641, 0.52, 22.495], [0.809, 5.766, 22.973], [10.204, 4.471, 15.637], [7.653, 5.546, 17.087], [0.146, 4.296, 18.595], [9.89, 7.518, 22.488], [1.922, 7.518, 22.693], [8.492, 2.15, 20.51], [9.94, 2.269, 24.447], [7.5, 9.267, 24.497], [7.499, 5.762, 24.502], [7.059, 9.282, 19.266], [6.056, 9.266, 22.975], [5.814, 2.281, 20.814], [3.62, 5.978, 14.938], [2.249, 2.267, 24.508], [9.586, 7.535, 20.398], [9.715, 0.506, 20.337], [2.967, 4.305, 18.599], [2.25, 9.267, 24.508], [2.963, 7.375, 18.685], [3.394, 7.517, 24.085], [7.171, 0.516, 22.682], [4.642, 4.024, 22.498], [1.921, 0.517, 22.695], [0.558, 9.19, 20.854], [0.809, 2.266, 22.977], [8.505, 5.835, 20.63], [7.068, 5.852, 19.113], [5.745, 5.84, 20.731], [9.941, 9.263, 24.448], [8.645, 7.513, 24.074], [9.671, 3.962, 20.452], [7.498, 2.264, 24.496], [4.493, 0.591, 20.422], [4.37, 7.501, 20.291], [0.808, 9.266, 22.976], [1.778, 5.768, 19.215], [7.172, 4.017, 22.683], [3.285, 9.435, 20.178], [5.712, 3.99, 18.744], [2.718, 9.722, 14.655], [7.168, 7.514, 22.689], [3.394, 4.016, 24.084], [9.94, 5.764, 24.444], [8.644, 4.014, 24.072], [0.542, 5.69, 20.848], [3.233, 5.776, 20.651], [4.691, 5.767, 24.459], [7.867, 2.559, 17.075], [2.248, 5.767, 24.504], [4.33, 3.989, 20.186], [0.656, 5.194, 12.5], [5.661, 7.613, 18.719], [4.693, 9.269, 24.454], [6.054, 5.764, 22.98], [8.118, 0.644, 15.706], [7.015, 6.705, 14.484], [2.379, 9.702, 17.212], [5.776, 9.223, 20.851], [8.502, 9.312, 20.703], [1.971, 3.816, 14.653], [1.707, 2.268, 18.362], [8.147, 4.045, 19.109], [2.912, 0.239, 12.542], [5.7, 0.496, 18.816], [5.761, 4.696, 15.383], [8.014, 2.476, 14.02], [4.154, 8.107, 16.36], [9.323, 6.001, 14.107], [0.49, 0.255, 18.816], [2.584, 6.963, 12.995]]}, "structure_after_r2SCAN": {"cell_angstrom": [10.5, 10.5, 30.0], "elements": "Si Si O O Si O Si O Si Si O O O O O O Si O O Si O O Si O O O O O Si O O O O Si O O Si Si O O Si O Si Si O O Si Si O O O O O O Si O O O O O O O Si O O Si O Si Si O O Si O O O Hf Hf O Hf Hf O Hf Hf O O O O O O Hf O O O O O O O O O Hf Hf O O O Hf Hf O O O Hf O O O O Hf O Hf O O Hf Hf O Hf Hf Hf Hf O O O O O Hf O Hf O O O O O Hf O O O Hf Sr O O O O Ba Sr O Sr O Ba O Sr Sr O Sr", "tags": "1010111100011110001000011011000000011001111000111010100111000110000100011122122211121221221112212221211211121222212111221211212111222211212111221111111111111111", "positions_angstrom": [[10.161, 4.93, 11.235], [3.743, 7.962, 6.532], [2.187, 1.028, 15.138], [6.683, 7.696, 8.426], [10.067, 8.999, 14.052], [1.276, 7.873, 9.867], [5.824, 8.415, 11.492], [2.735, 5.658, 9.628], [7.82, 4.75, 7.584], [2.595, 2.684, 7.861], [5.491, 1.182, 6.698], [8.833, 4.167, 11.903], [8.597, 8.543, 14.626], [4.311, 8.523, 11.993], [6.147, 9.666, 10.463], [7.615, 5.301, 9.103], [2.109, 6.927, 8.841], [10.08, 1.79, 8.697], [6.184, 6.947, 10.803], [6.416, 6.373, 9.311], [4.412, 10.348, 8.66], [3.906, 3.559, 8.18], [4.159, 0.345, 7.124], [0.22, 7.788, 13.308], [6.915, 8.7, 12.675], [9.396, 4.462, 7.421], [4.298, 2.712, 13.094], [4.585, 1.294, 10.985], [6.806, 7.455, 6.815], [1.114, 6.364, 7.709], [6.284, 1.548, 9.194], [2.072, 2.208, 9.297], [2.573, 7.153, 5.679], [4.028, 4.717, 9.301], [5.128, 5.672, 8.648], [0.207, 3.796, 10.193], [10.124, 7.949, 9.955], [6.64, 1.864, 7.629], [7.368, 5.939, 6.559], [4.325, 4.012, 10.717], [9.713, 0.258, 11.579], [0.302, 9.615, 15.377], [1.923, 9.979, 15.525], [9.496, 8.738, 6.887], [3.752, 9.564, 6.231], [1.523, 3.654, 7.188], [4.939, 2.81, 11.636], [0.567, 2.253, 9.88], [6.528, 3.068, 11.571], [0.493, 5.216, 5.492], [6.104, 9.107, 15.206], [6.892, 3.44, 7.352], [8.541, 1.391, 11.45], [9.544, 8.254, 8.448], [1.056, 6.641, 6.117], [9.741, 6.444, 10.557], [9.687, 9.316, 10.776], [0.525, 1.148, 11.096], [3.296, 7.754, 8.096], [2.926, 1.389, 6.97], [8.011, 1.134, 7.231], [9.776, 10.346, 13.151], [7.977, 2.756, 12.244], [10.473, 7.84, 5.934], [5.292, 7.533, 6.199], [9.605, 1.288, 7.203], [10.063, 10.273, 6.822], [5.359, 0.409, 9.844], [0.107, 3.94, 6.484], [7.954, 8.522, 6.344], [10.096, 2.412, 6.095], [6.988, 8.159, 14.237], [3.237, 1.804, 19.632], [0.326, 7.119, 18.394], [1.786, 3.678, 22.24], [8.506, 0.177, 23.622], [6.939, 1.889, 18.631], [4.504, 7.183, 22.046], [3.259, 0.18, 23.631], [5.92, 1.929, 22.521], [8.057, 7.296, 18.415], [1.527, 8.776, 18.641], [8.944, 3.831, 16.775], [9.756, 3.682, 22.036], [0.346, 1.974, 20.327], [9.755, 0.18, 22.04], [4.555, 1.933, 23.998], [8.091, 0.066, 18.209], [4.505, 0.183, 22.044], [0.672, 5.43, 22.522], [10.171, 4.154, 15.299], [7.647, 5.253, 16.634], [0.052, 3.938, 18.166], [9.754, 7.181, 22.036], [1.785, 7.182, 22.241], [8.355, 1.812, 20.077], [9.803, 1.932, 23.996], [7.363, 8.93, 24.045], [7.362, 5.425, 24.05], [6.95, 8.962, 18.807], [5.92, 8.93, 22.524], [5.672, 1.964, 20.36], [3.485, 5.705, 14.68], [2.112, 1.93, 24.057], [9.465, 7.207, 19.939], [9.574, 0.183, 19.886], [2.852, 3.972, 18.143], [2.113, 8.93, 24.056], [2.844, 7.06, 18.272], [3.257, 7.18, 23.633], [7.034, 0.179, 22.23], [4.505, 3.687, 22.046], [1.785, 0.18, 22.243], [0.422, 8.859, 20.404], [0.672, 1.929, 22.525], [8.381, 5.514, 20.187], [6.973, 5.52, 18.698], [5.624, 5.496, 20.283], [9.804, 8.926, 23.996], [8.509, 7.176, 23.622], [9.562, 3.62, 20.012], [7.362, 1.927, 24.045], [4.364, 0.245, 19.983], [4.252, 7.165, 19.875], [0.671, 8.929, 22.524], [1.666, 5.435, 18.775], [7.035, 3.68, 22.231], [3.156, 9.083, 19.819], [5.598, 3.685, 18.288], [2.724, 8.985, 14.519], [7.032, 7.178, 22.238], [3.257, 3.679, 23.632], [9.804, 5.427, 23.993], [8.508, 3.677, 23.621], [0.416, 5.358, 20.391], [3.107, 5.432, 20.21], [4.554, 5.43, 24.008], [7.674, 2.289, 16.667], [2.112, 5.43, 24.052], [4.216, 3.657, 19.739], [0.696, 5.176, 12.418], [5.552, 7.258, 18.288], [4.556, 8.932, 24.002], [5.918, 5.427, 22.529], [7.948, 0.443, 15.371], [6.812, 6.589, 14.267], [2.466, 9.602, 17.004], [5.658, 8.884, 20.389], [8.37, 8.99, 20.235], [1.949, 3.67, 14.302], [1.625, 1.904, 17.936], [8.034, 3.712, 18.683], [3.8, 0.182, 13.178], [5.578, 0.169, 18.385], [5.682, 4.333, 15.0], [7.826, 2.514, 13.804], [4.133, 7.656, 16.13], [9.204, 5.886, 14.031], [0.344, -0.076, 18.369], [2.499, 7.01, 12.861]]}, "run_times": ["melt and quench of 2 cells with the learned potential PET-MAD, 64 runs (160 atoms): 2,636 to 7,212 s each on 4 vCPUs (AMD EPYC, Intel Xeon).", "r²SCAN relaxation, 127 runs (160 atoms): 93 to 1,221 s each on 16 vCPUs (AMD EPYC, Intel Xeon).", "HSE06 single point, 4 runs (160 atoms): 686 to 1,504 s each on 16 vCPUs (AMD EPYC, Intel Xeon)."]}